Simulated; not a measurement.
{"molecule": "IrOI2", "what": "The cross section and rate for the ionisation of diiodooxoiridium by electrons, with its polarisability, in the gas", "formula": "I2IrO", "about": "Each species is calculated as one molecule in vacuum, in its lowest form found. Molecules are chosen to fill series, and some have never been made.", "series": ["The ions of MOI2, in the gas", "The ions of Ir(O)X2, in the gas", "The ions of IrOₙI2, in the gas", "The ions of IrOIₙ, in the gas"], "method": {"structure": "The lowest form found of the neutral, a doublet, from starts that the learned potential OrbMol-v2 proposed. It was relaxed in ωB97X-D3(BJ), in PySCF.", "cross_section": "The binary-encounter-Bethe (BEB) model of Kim and Rudd (Phys. Rev. A 50, 3954), a formula with no fitted constant, on the binding and kinetic energies of Hartree–Fock orbitals from PySCF 2.15.1. Those are in def2-TZVP. The level with the largest share (88%) of the orbital that ωB97X-D3(BJ)'s ion lacks is moved to ωB97M-V's vertical ionisation energy, as is any that lies above that, and the others keep Hartree–Fock's energies, which are often too deep. The rates depend strongly on those levels, so they're rougher than the peak. It's the total over all the ions that a collision gives, but leaves out excitation followed by autoionisation. Orbitals of like energies are listed together. Atoms beyond Ne have that basis uncontracted, and SBKJC core potentials, after Huo and Kim (Chem. Phys. Lett. 319, 576). Ionisation from those cores is left out.", "on_G₀W₀'s_levels": "The same sum, on ωB97X-D3(BJ)'s orbitals in that basis, with their binding energies from PySCF's G₀W₀ (density-fitted, by analytic continuation), and with no level moved. Each estimates a band of the photoelectron spectrum, without spin–orbit coupling, though beyond about 20 eV a real band often breaks up into satellites. Levels that DFT puts deeper than 40 eV only keep DFT's energies, and are marked so. A level's make-up is Löwdin's, in the free atoms' orbitals. Each spin has levels of its own, which only roughly stand for the ion's multiplets.", "dipole_and_polarisability": "ωB97M-V without its VV10 term, in PySCF, with all electrons in x2c-TZVPPall and diffuse functions. The polarisability is the electronic part alone, from the dipole in small static fields."}, "checks_against_measurements": ["On 1 measured peak cross section of a transition metal's compound, BEB on Hartree–Fock's levels is off by 0.30 Å² (2.0%), but that is too few to judge. BEB on G₀W₀'s levels is off by 9.7%.", "The rates, and the cross sections away from the peak, aren't checked.", "On 23 measured first photoelectron bands of transition metals' compounds (mostly closed shells), G₀W₀ is off by a mean of 0.25 eV (2.6%) and at most 0.7 eV, which passes the limit of 5% that was set beforehand. Their deeper levels aren't checked.", "On 16 measured polarisabilities (of hydrides, halides, three metallocenes and OsO4), ωB97M-V is off by a mean of 0.31 Å³ (3.6%), which passes the limit of 6% that was set beforehand, as do its trends. It had no case like this one, so this counts as unchecked."], "vertical_ionisation_energy_eV": {"ωB97M-V": 9.12, "PBE0-D3(BJ)": 8.82, "r²SCAN-D4": 8.57, "B2GP-PLYP-D3(BJ)": 8.66, "CCSD(T)": 8.84}, "Hartree–Fock_orbitals_[binding_eV,kinetic_eV,electrons]": [[9.8, 24.2, 1, "moved to the ionisation energy"], [10.1, 23.2, 1], [10.6, 15.2, 2], [10.6, 23.7, 1], [11.0, 25.5, 1], [11.2, 14.0, 1], [11.3, 27.7, 1], [12.1, 24.5, 1], [12.1, 27.2, 2], [12.8, 31.1, 1], [13.6, 61.3, 1], [14.2, 49.3, 2], [14.5, 32.9, 1], [14.6, 51.0, 1], [15.0, 40.4, 1], [16.2, 47.0, 1], [17.6, 65.4, 1], [17.9, 55.7, 1], [18.3, 66.6, 1], [19.7, 61.7, 1], [25.0, 11.9, 4], [34.8, 80.0, 1], [37.6, 84.9, 1], [69.0, 60.5, 2], [70.1, 60.3, 3], [71.4, 59.7, 1], [117.5, 45.9, 2], [562.5, 794.7, 2]], "BEB_cross_section_Å²": {"10 eV": 0.0855, "12 eV": 0.917, "15 eV": 3.21, "20 eV": 6.86, "30 eV": 11.5, "50 eV": 14.7, "70 eV": 15.1, "100 eV": 14.5, "200 eV": 11.2, "500 eV": 6.52, "1000 eV": 3.94}, "its_peak": {"eV": 66, "Å²": 15.2}, "BEB_rate_coefficient_for_Maxwellian_electrons_m³_per_s": {"kT = 2 eV": {"value": 5.1e-16, "with_the_methods'_highest_and_lowest_ionisation_energies": [5.1e-16, 5.7e-16]}, "kT = 3 eV": {"value": 4.1e-15, "with_the_methods'_highest_and_lowest_ionisation_energies": [4.1e-15, 4.3e-15]}, "kT = 5 eV": {"value": 2.5e-14, "with_the_methods'_highest_and_lowest_ionisation_energies": [2.5e-14, 2.6e-14]}, "kT = 10 eV": {"value": 1.2e-13, "with_the_methods'_highest_and_lowest_ionisation_energies": [1.2e-13, 1.2e-13]}}, "on_G₀W₀'s_levels": {"G₀W₀_levels_[binding_eV,kinetic_eV,electrons,make-up]": [[8.9, 30.4, 1, "72% I 5p, 28% Ir 5d"], [9.1, 48.9, 1, "44% I 5p, 35% Ir 5d"], [9.2, 29.5, 1, "74% I 5p, 26% Ir 5d"], [9.7, 42.2, 1, "57% Ir 5d, 23% I 5p"], [10.0, 39.5, 1, "50% Ir 5d, 31% I 5p"], [10.2, 16.3, 2, "95% I 5p"], [10.6, 14.9, 1, "93% I 5p"], [11.0, 35.3, 1, "55% I 5p, 22% Ir 5d"], [11.1, 21.4, 2, "76% I 5p"], [11.6, 30.4, 2, "66% I 5p, 26% O 2p"], [11.7, 41.7, 1, "72% Ir 5d, 28% I 5p"], [11.9, 43.0, 1, "74% Ir 5d, 26% I 5p"], [13.2, 28.6, 2, "52% I 5p, 34% Ir 5d"], [13.7, 54.6, 1, "58% O 2p, 41% Ir 5d"], [14.8, 50.6, 1, "45% O 2p, 44% Ir 5d"], [15.1, 52.0, 1, "47% O 2p, 42% Ir 5d"], [15.3, 58.7, 1, "58% O 2p, 41% Ir 5d"], [15.3, 65.9, 1, "57% O 2p, 30% Ir 5d"], [15.7, 66.5, 1, "58% O 2p, 30% Ir 5d"], [21.7, 12.0, 4, "90% I 5s"], [29.4, 82.5, 1, "81% O 2s"], [30.3, 84.1, 1, "83% O 2s"], [61.2, 61.0, 2, "100% Ir 5p", "DFT's"], [62.6, 60.6, 3, "98% Ir 5p", "DFT's"], [63.9, 60.2, 1, "97% Ir 5p", "DFT's"], [105.5, 46.8, 2, "98% Ir 5s", "DFT's"], [525.6, 793.9, 2, "100% O 1s", "DFT's"]], "BEB_cross_section_Å²": {"10 eV": 0.239, "12 eV": 1.62, "15 eV": 4.54, "20 eV": 8.82, "30 eV": 14.0, "50 eV": 17.5, "70 eV": 17.8, "100 eV": 16.9, "200 eV": 13.0, "500 eV": 7.48, "1000 eV": 4.5}, "its_peak": {"eV": 64, "Å²": 17.8}, "BEB_rate_coefficient_for_Maxwellian_electrons_m³_per_s": {"kT = 2 eV": 8e-16, "kT = 3 eV": 5.8e-15, "kT = 5 eV": 3.3e-14, "kT = 10 eV": 1.5e-13}, "agreement": "Its first level, at 8.92 eV, is 3% below ωB97M-V's vertical ionisation energy without its spin–orbit shift. Its peak is 18% above that on Hartree–Fock's levels, and its rate at kT = 3 eV is 43% above theirs."}, "in_ωB97M-V": {"dipole_moment_D": 1.06, "mean_polarisability_Å³": 17.1}, "atoms_in_ωB97X-D3(BJ)_Å": "Ir 0.000 0.000 0.000; O -0.520 0.447 -1.514; I -1.555 0.046 1.937; I 2.348 -0.726 0.366", "run_times": ["ωB97X-D3(BJ) relaxations of a neutral species, with its vibrations, and its single points in four functionals and with spin–orbit coupling, and its ions at that structure, its Hartree–Fock orbitals and its dipole in small fields, in PySCF (4 atoms): 2,017 s on 8 vCPUs (AMD EPYC).", "ωB97X-D3(BJ) single points of a neutral and its cation, with the neutral's Hartree–Fock orbitals and G0W0 levels, in PySCF (4 atoms): 75 s on 8 vCPUs (Intel Xeon)."]}